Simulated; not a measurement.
{"formula": "Ba2MnS3", "space_group": "Cmcm", "property": "magnetic ordering temperature, exchange couplings and magnons", "method": {"name": "r²SCAN linear response, with a classical Monte Carlo", "program": "The DFT code and UppASD 6.0.2"}, "notes": ["The spins are turned slightly, with all the electrons free to relax, and the energy is mapped on E = −Σ J e·e over pairs of unit vectors, so a positive J favours parallel spins.", "The Curie–Weiss temperature is much rougher than an ordering temperature, and can have the wrong sign where couplings compete.", "A coupling's neighbours are the number of such pairs that an atom of its first site has, on average.", "With the same couplings, quantum spins S would have mean-field and Curie–Weiss temperatures (S + 1)/S times as large as these classical ones.", "An element's sites are numbered as they come in the structure.", "The remaining notes are on the crystal's structure and ground state.", "Without a U, the gap in r²SCAN+rVV10 of a compound with moments on an open d shell can be several times too narrow.", "r²SCAN+rVV10 can choose the wrong magnetic order, or give one to a crystal that really has none."], "caution": "Some of these results are doubtful; see the notes after them.", "values": {"neel_temperature_K": null, "mean_field_temperature_K": 184, "curie_weiss_temperature_K": -222, "model_keeps_the_order": true, "magnon_bandwidth_meV": 21, "fastest_magnon_speed_km_per_s": 13, "mean_spins_with_what_they_induce_μB": {"Mn": 4.93}, "chief_couplings": [{"pair": "Mn–Mn", "distance_Å": 4.26, "neighbours": 2, "spins": "opposed", "J_meV": -23.1}, {"pair": "Mn–Mn", "distance_Å": 6.19, "neighbours": 2, "spins": "parallel", "J_meV": -1.6}, {"pair": "Mn–Mn", "distance_Å": 7.05, "neighbours": 4, "spins": "half opposed", "J_meV": -0.6}, {"pair": "Mn–Mn", "distance_Å": 7.51, "neighbours": 4, "spins": "opposed", "J_meV": -1.2}]}, "measured": ["Measured on Ba2MnS3 (K2AgI3 type, Pnma): Curie-Weiss temperature -210 K (Curie-Weiss fit above 300 K, magnetic susceptibility)."], "structure": {"cell": {"a": 4.259, "b": 13.432, "c": 12.246}, "sites": [["Ba", "4a", 0, 0, 0], ["Ba", "4c", 0, 0.2517, 0.25], ["Mn", "4c", 0, 0.5333, 0.25], ["S", "4c", 0, 0.9366, 0.25], ["S", "8f", 0, 0.3575, 0.5987]], "relaxed_in": "r²SCAN+rVV10", "starting_structure": "a calculated one from the Open Quantum Materials Database"}, "ground_state": {"method": "r²SCAN+rVV10", "program": "dft", "energy_above_hull_meV_per_atom": 92, "magnetic_order": "antiferromagnetic"}, "notes_on_the_results": {"notes": ["In this calculation it is an insulator. The moment on S2 (0.12 μB) counts as induced, and not as a spin. Induced moments are by Hirshfeld's partitioning.", "All of one atom's couplings add up to: Mn +47.6 meV. In such a sum each counts as positive where it favours this order. The model fades them out between 7 and 14 Å, and each sum is of the faded ones, though the chief couplings are given whole. In the model, parallel spins lie 52 meV per spin above this order, with the structure held.", "This order isn't quite stable in the model, but cooling it in UppASD finds nothing that is lower by a thousandth of its energy.", "In a classical Monte Carlo (UppASD) it orders at 26 K, against 184 K in mean field. Many other orders have almost the same energy, and the order in which the simulated sample began may only be frozen in, so the Monte Carlo's figure is an upper bound.", "The magnons are from linear spin-wave theory without anisotropy. The long waves' speed in the slowest direction couldn't be settled.", "The response is on a k-mesh of 32 points, with a smearing of 0.05 eV.", "For Cr, Mn, Fe and Ni, r²SCAN's couplings are usually too strong (judging by Alaei et al., arXiv:2504.15764). Classical spins order too low, which partly hides that in the temperature.", "The remaining notes are on the crystal's structure and ground state.", "The crystal lies 92 meV per atom above another structure of this formula, a measured one (COD 4344297) in space group Pnma."]}, "run_times": {"this_property": ["r²SCAN single point (24 atoms, 24 k-points, spin-polarised, light settings): 11 s on 16 vCPUs (AMD EPYC).", "r²SCAN single point with exchange couplings (24 atoms, 32 k-points, spin-polarised): 4.4 min on 16 vCPUs (Intel Xeon).", "UppASD, classical Heisenberg Monte Carlo temperature scan with the model's ground state and spin waves (4 spins and 116 couplings per cell, supercells of some thousands of spins): 2.0 min on 2 vCPUs (AMD EPYC).", "Together these used 78 vCPU-minutes."]}}